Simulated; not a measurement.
{"series": "Loss of NMe3 from MCl4(NMe3) as a neutral molecule, in the gas", "what_changes": "the central atom, M", "about": "These values are gathered from the members' own records, and the series may have further members that aren't given here. A pair of members is compared in the methods that have both. The methods disagree on it if two put it in opposite orders, each by more than any stated margin, and it's otherwise too close to tell if one is within that margin. Signs are counted likewise. A percentage is null where the mean size is within the margin. Agreement between methods doesn't show that they're right.", "quantities": [{"quantity": "the reaction's enthalpy at 298 K, in kJ/mol", "methods_and_checks": ["Single points, in Gaussian bases, on PBE0-D3(BJ) structures, with shared vibrational and spin–orbit terms. CCSD(T) is in a triple-zeta basis, with MP2's correction to quadruple zeta. A member may never have been made. The check that follows covers only the members that are marked as within it. On 25 measured binding enthalpies of neutral ligands (mostly CO on transition metals, and amines and ethers on group 13), ωB97M-V is off by a mean of 13 kJ/mol (12%), and misses the marks that were set beforehand."], "members": [{"member": "TiCl4(NMe3)", "ωB97M-V": 69.1, "PBE0-D3(BJ)": 66.0, "r²SCAN-D4": 62.9, "ωB97M(2)": 73.8, "CCSD(T)": 78.2}, {"member": "ZrCl4(NMe3)", "ωB97M-V": 101.6, "PBE0-D3(BJ)": 94.2, "r²SCAN-D4": 90.6, "ωB97M(2)": 104.0, "CCSD(T)": 106.5}, {"member": "HfCl4(NMe3)", "ωB97M-V": 103.5, "PBE0-D3(BJ)": 95.0, "r²SCAN-D4": 91.3, "ωB97M(2)": 107.5, "CCSD(T)": 106.5}, {"member": "SiCl4(NMe3)", "note": "In the lowest form found, NMe3 is only loosely held, over 1.3 times the sum of the covalent radii from the centre.", "ωB97M-V": 20.1, "PBE0-D3(BJ)": 17.6, "r²SCAN-D4": 16.3, "ωB97M(2)": 18.5, "CCSD(T)": 18.4}, {"member": "GeCl4(NMe3)", "ωB97M-V": 23.0, "PBE0-D3(BJ)": 21.9, "r²SCAN-D4": 22.5, "ωB97M(2)": 23.3, "CCSD(T)": 23.6}, {"member": "SnCl4(NMe3)", "ωB97M-V": 76.8, "PBE0-D3(BJ)": 74.1, "r²SCAN-D4": 76.3, "ωB97M(2)": 78.6, "CCSD(T)": 79.6}], "agreement": {"margin": 4.0, "all methods": {"on_each_member's_sign": {"agree": 6, "disagree": 0}, "on_each_pair's_order": {"agree": 12, "disagree": 0, "too_close_to_tell": 3}}, "PBE0-D3(BJ) against ωB97M-V": {"on_each_member's_sign": {"agree": 6, "disagree": 0}, "on_each_pair's_order": {"agree": 13, "disagree": 0, "too_close_to_tell": 2}, "mean_difference": -4.22, "mean_absolute_difference_as_percent_of_the_mean_size": 6.4, "mean_absolute_difference_in_changes_between_members_as_percent_of_their_mean_size": 7.9}, "r²SCAN-D4 against ωB97M-V": {"on_each_member's_sign": {"agree": 6, "disagree": 0}, "on_each_pair's_order": {"agree": 13, "disagree": 0, "too_close_to_tell": 2}, "mean_difference": -5.7, "mean_absolute_difference_as_percent_of_the_mean_size": 8.7, "mean_absolute_difference_in_changes_between_members_as_percent_of_their_mean_size": 14.0}, "ωB97M(2) against ωB97M-V": {"on_each_member's_sign": {"agree": 6, "disagree": 0}, "on_each_pair's_order": {"agree": 13, "disagree": 0, "too_close_to_tell": 2}, "mean_difference": 1.93, "mean_absolute_difference_as_percent_of_the_mean_size": 3.8, "mean_absolute_difference_in_changes_between_members_as_percent_of_their_mean_size": 6.5}, "CCSD(T) against ωB97M-V": {"on_each_member's_sign": {"agree": 6, "disagree": 0}, "on_each_pair's_order": {"agree": 12, "disagree": 0, "too_close_to_tell": 3}, "mean_difference": 3.12, "mean_absolute_difference_as_percent_of_the_mean_size": 5.6, "mean_absolute_difference_in_changes_between_members_as_percent_of_their_mean_size": 10.2}}}, {"quantity": "the length of the bond that breaks, in Å", "methods_and_checks": ["Relaxed in PBE0-D3(BJ), in the DFT code. On 33 measured gas-phase bond lengths, PBE0-D3(BJ) is off by a mean of 0.009 Å (0.5%), and passes the marks that were set beforehand."], "members": [{"member": "TiCl4(NMe3)", "PBE0-D3(BJ)": 2.405}, {"member": "ZrCl4(NMe3)", "PBE0-D3(BJ)": 2.501}, {"member": "HfCl4(NMe3)", "PBE0-D3(BJ)": 2.473}, {"member": "GeCl4(NMe3)", "PBE0-D3(BJ)": 2.37}, {"member": "SnCl4(NMe3)", "PBE0-D3(BJ)": 2.401}]}]}